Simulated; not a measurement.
{"formula": "KZnPuS3", "space_group": "Cmcm", "property": "magnetic ground state among collinear orders", "method": {"name": "r²SCAN+rVV10", "program": "dft", "known_error": "On compounds of Ce, Yb and the actinides in our tests, it told rightly whether a magnet has a net moment or is an antiferromagnet in 29 of 41, and gave moments to 30 of 43 that have no magnetic order."}, "notes": ["The moments are spins alone, and a site's is that within a sphere whose radius is about 0.4 of its atom's shortest bond.", "A label such as S2 counts that element's sites, in the structure's order.", "The values with spin–orbit coupling rest on a further run, with no atom moved and the spins started along c. All the others leave it out. A small change in an actinide's spin doesn't show that the coupling matters little.", "A partly filled 5f shell has several states in r²SCAN, and a calculation can end in one that is up to 0.1 eV per atom above the lowest, with another gap and another ranking of the magnetic orders.", "The moments on plutonium are the spins alone, without the orbital moment, which opposes the spin and is usually as large or larger. The real moments on plutonium, and their order, may be quite different, or they may vanish. With five 5f electrons plutonium's real moment is about 1 μB at most, and with six it is zero, so a larger spin here doesn't mean a larger real moment.", "r²SCAN puts the filled 5f levels of plutonium too high and the empty ones too low, so the real gap may be much wider than r²SCAN's."], "caution": "Some of these results are doubtful; see the notes after them.", "structure": {"cell": {"a": 4.032, "b": 13.737, "c": 10.824}, "sites": [["K", "4c", 0, 0.2563, 0.25], ["Zn", "4c", 0, 0.5385, 0.25], ["Pu", "4a", 0, 0, 0], ["S", "4c", 0, 0.9382, 0.25], ["S", "8f", 0, 0.372, 0.5714]], "relaxed_in": "r²SCAN+rVV10", "starting_structure": "a calculated one from the Alexandria database"}, "values": {"magnetic_order": "ferromagnetic", "kind_of_order_is_decided_in_this_method": false, "net_moment_μB_per_formula_unit": 5.0, "magnetisation_T": 0.39, "site_moments_μB": {"Pu": 4.74, "S2": -0.04}, "with_spin_orbit": {"sizes_of_spin_moments_μB": {"Pu": 4.56}, "net_spin_moment_μB_per_formula_unit": 4.85}, "without_it_on_the_same_k_points": {"sizes_of_spin_moments_μB": {"Pu": 4.74}, "net_spin_moment_μB_per_formula_unit": 5.0}, "list_of_orders": [{"order": "parallel spins", "energy_meV_per_magnetic_atom": 0}, {"order": "spins opposed in none of the Pu–Pu pairs at 4.03 Å, none at 5.41 Å and all at 7.16 Å", "energy_meV_per_magnetic_atom": 0.2}, {"order": "spins opposed in none of the Pu–Pu pairs at 4.03 Å, half at 5.41 Å and none at 7.16 Å", "energy_meV_per_magnetic_atom": 1.5}, {"order": "spins opposed in none of the Pu–Pu pairs at 4.03 Å, half at 5.41 Å and all at 7.16 Å", "energy_meV_per_magnetic_atom": 1.5}, {"order": "spins opposed in all of the Pu–Pu pairs at 4.03 Å, all at 5.41 Å and half at 7.16 Å", "energy_meV_per_magnetic_atom": 15.3}]}, "ground_state": {"method": "r²SCAN+rVV10", "program": "dft", "energy_above_hull_meV_per_atom": 33}, "notes_on_the_results": {"notes": ["By their coarse meshes of k-points, the list's energies can be several meV off.", "The magnetic order is undecided, since the lowest states are too close to rank with confidence. One of them has opposed spins and no net moment, and the values are for another. The pairs that S bridges at over 140° are Pu–S–Pu at 5.41 Å (145°).", "This is the lowest state found from ten collinear starts. The list's distances and energies, per Pu, are from rougher runs with fewer k-points, on the structure relaxed from parallel spins. With the full k-points, and relaxed only where that promised a gain, the best other state lies 0.1 meV per Pu higher. In the rougher runs, an opposed order at +1.5 meV per Pu has a gap in r²SCAN+rVV10 that is 0.17 eV wider than parallel spins'. The list leaves out further states, from +6.7 up."]}}